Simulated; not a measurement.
{"formula": "NaIn(TeO3)2", "space_group": "Pbca", "property": "relaxed structure and ground state", "method": {"name": "revPBE+D3", "program": "dft", "in_general": "The crystal is relaxed with density functional theory in a plane-wave PAW code, using revPBE+D3, with spin. That is revPBE, a GGA functional, with the D3(BJ) correction for dispersion forces. DFT starts from a learned potential's guess (PET-MAD or PET-OMat) where that lies near the starting structure, and from the starting structure too where the guess goes far. A few collinear magnetic orders are tried wherever a moment survives, and the relaxation keeps the starting symmetry unless such an order lowers it. All this is at 0 K, for perfectly ordered crystals, without zero-point energy, spin–orbit coupling or a Hubbard U."}, "structure": {"cell": {"a": 8.157, "b": 13.672, "c": 10.794}, "sites": [["Na", "8c", 0.1163, 0.1413, 0.2651], ["In", "8c", 0.209, 0.0139, 0.002], ["Te", "8c", 0.0364, 0.085, 0.721], ["Te", "8c", 0.1477, 0.7449, 0.0163], ["O", "8c", 0.0021, 0.5135, 0.6274], ["O", "8c", 0.0937, 0.7333, 0.6832], ["O", "8c", 0.1017, 0.5326, 0.1354], ["O", "8c", 0.1556, 0.1697, 0.0464], ["O", "8c", 0.1879, 0.5632, 0.8293], ["O", "8c", 0.234, 0.1391, 0.4729]], "relaxed_in": "revPBE+D3", "starting_structure": "a measured one from the Crystallography Open Database", "before_relaxation": {"space_group": "Pbca", "cell": {"a": 8.265, "b": 13.568, "c": 10.673}, "sites": [["Na", "8c", 0.1225, 0.145, 0.2648], ["In", "8c", 0.2052, 0.013, 0.0023], ["Te", "8c", 0.0307, 0.0799, 0.7187], ["Te", "8c", 0.1513, 0.7446, 0.0192], ["O", "8c", 0.0008, 0.5136, 0.6263], ["O", "8c", 0.1062, 0.7336, 0.6857], ["O", "8c", 0.1076, 0.533, 0.1338], ["O", "8c", 0.1596, 0.1678, 0.0417], ["O", "8c", 0.1824, 0.5548, 0.8313], ["O", "8c", 0.2391, 0.139, 0.4761]]}}, "values": {"volume_Å3_per_atom": 15.05, "density_g_per_cm3": 5.4, "formation_energy_eV_per_atom": -1.301, "band_gap_eV": 3.01, "least_direct_gap_eV": 3.01, "magnetic_order": "none"}, "measured": ["Measured at 298 K: a = 8.265 Å, b = 13.568 Å and c = 10.673 Å (Bae et al., Inorganic Chemistry, 2014; COD 4341254). The relaxed volume is 0.6% larger. In the measured cell, the relaxed fractional coordinates put every atom within 0.13 Å of its measured place."], "notes_on_the_results": {"notes": ["Relaxed NaIn(TeO₃)₂: space group Pbca, 80 atoms in the primitive cell, 15.05 Å³ per atom, 5.40 g/cm³", "Neighbours: Na has 8 O at 2.41 to 3.08 Å. In has 6 O at 2.13 to 2.23 Å [InO₆ octahedron, angles 76 to 105°]. Te1 and Te2 have 3 O at 1.88 to 1.93 Å [TeO₃ trigonal pyramid]. O1 has 1 Te at 1.93 Å, 2 In at 2.20 and 2.22 Å and 1 Na at 2.75 Å. O2 has 1 Te at 1.88 Å and 2 Na at 2.49 and 3.05 Å. O3 has 1 Te at 1.93 Å, 1 In at 2.13 Å (Te–O–In 115°) and 2 Na at 2.55 and 3.08 Å. O4 and O6 have 1 Te at 1.92 to 1.93 Å, 1 In at 2.17 to 2.23 Å and 1 Na at 2.41 to 2.44 Å. O5 has 1 Te at 1.93 Å, 1 In at 2.15 Å (Te–O–In 131°) and 1 Na at 2.94 Å. The shortest Na–Te distance is 3.34 Å, Na–In 3.42 Å and In–In 3.43 Å.", "Formation energy: −1.301 eV per atom, from bcc Na (space group Im-3m), fcc In (space group Fm-3m, not its usual form), trigonal Te (space group P3_121) and O₂ molecules.", "Magnetism: no moments survive from a start with parallel spins.", "Band gap (revPBE+D3): 3.01 eV, direct, at Γ."]}, "run_times": {"this_calculation": ["The learned potential PET-MAD, first guess at the structure, which DFT may not use (80 atoms): 17 s on 4 vCPUs (AMD EPYC).", "revPBE+D3 single point, 2 runs (80 atoms): 21 s (12 k-points, spin-polarised) and 32 s (36 k-points) on 16 vCPUs (AMD EPYC).", "revPBE+D3 relaxation (80 atoms, 12 k-points, 8 steps): 2.5 min on 16 vCPUs (AMD EPYC).", "revPBE+D3 single point with band energies, 2 runs (80 atoms, 12 k-points): 22 s (bands at 5 k-points) and 80 s (bands at 52 k-points) on 16 vCPUs (AMD EPYC).", "s-dftd3, D3 dispersion energies at several volumes (80 atoms): 2 s on 4 vCPUs (AMD EPYC).", "Together these used 82 vCPU-minutes."]}}